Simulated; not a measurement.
{"formula": "RbMn(SO4)2", "space_group": "C2/m", "property": "refractive index and optical absorption", "method": {"name": "r²SCAN+U by independent particles, moved to HSE06's gap, without excitons, local fields, phonons or spin–orbit coupling", "program": "dft", "known_error": "We have no test on magnets, and in our tests on 54 other crystals with direct gaps over 1.2 eV, it missed the refractive index measured below the gap by 3% on average."}, "notes": ["In a magnet one shift for all transitions is crude, and those within an ion's own shell, which colour many such crystals, are missing.", "The onsets share the error of HSE06's gap. In our tests on 44 magnetic insulators of 3d metals, HSE06 missed the measured gap, mostly an edge of absorption, by 0.7 eV on average, and was usually too wide.", "The remaining notes are on the crystal's structure and ground state.", "In our tests on oxides, the gap in r²SCAN with a U missed measured ones by 0.5 eV on average, and was about as often too wide as too narrow.", "r²SCAN+U can choose the wrong magnetic order, or give one to a crystal that really has none."], "caution": "Some of these results are doubtful; see the notes after them.", "structure": {"cell": {"a": 8.511, "b": 5.096, "c": 8.173, "beta": 92.54}, "sites": [["Rb", "2a", 0, 0, 0], ["Mn", "2c", 0, 0, 0.5], ["S", "4i", 0.372, 0, 0.6892], ["O", "4i", 0.2481, 0, 0.5616], ["O", "4i", 0.3203, 0, 0.8559], ["O", "8j", 0.0238, 0.2628, 0.3298]], "relaxed_in": "r²SCAN+U (U = 1.7 eV on Mn)", "starting_structure": "a calculated one, made by putting other elements into a structure from the Materials Project or the Crystallography Open Database and relaxing it with the learned potential PET-OMat"}, "values": {"refractive_index_at_long_wavelengths": 1.67, "electronic_permittivity": 2.8, "refractive_index_at_589_nm": 1.72, "refractive_index_at_589_nm_by_polarisation": {"at 24° from a": 1.59, "at 26° from c": 1.78, "at 16° from b": 1.79}, "birefringence_at_long_wavelengths": 0.152, "birefringence_at_589_nm": 0.204, "abbe_number": 16, "onset_of_direct_absorption_at_1_per_μm_eV": 3.09, "onset_above_band_gap_eV": 0.03, "onset_of_direct_absorption_at_10_per_μm_eV": 3.75, "direct_absorption_at_589_nm_per_μm": 0, "efficiency_of_an_ideal_solar_cell_0.5_μm_thick_by_direct_absorption_percent": 2.8}, "ground_state": {"method": "r²SCAN+U", "program": "dft", "energy_above_hull_meV_per_atom": 0, "magnetic_order": "antiferromagnetic"}, "notes_on_the_results": {"notes": ["Every transition is moved up by 1.51 eV, which makes the least direct gap 3.07 eV, as in HSE06. That is also its band gap, to within 0.02 eV.", "The transition across r²SCAN+U's least direct gap is forbidden or nearly so: its Kane energy 2|p|²/m is under 0.01 eV. No transition at that point up to 3.0 eV higher has a mean Kane energy of 1 eV.", "Some polarisation reaches 1 per μm at 3.07 eV, but from 4.57 to 5.30 eV none does, and only at 5.40 eV do they all. The first polarisation lies at 48° from a and the last at 22° from a, 57° apart. In between, the strongest absorption falls back to 0.00 per μm, at 4.72 eV.", "Up to 10 eV, the mean ε₂, smoothed by 0.1 eV, has 6 peaks, of which the lowest in energy and the most prominent are 0.25 at 3.2 eV, 2.9 at 3.9 eV, 1.7 at 6.2 eV and 1.3 at 6.8 eV.", "Sunlight (AM1.5G) offers 1.6 mA/cm² above the band gap of 3.06 eV, of which a film 500 nm thick on a mirror, with no reflection at its front, absorbs 1.1. With only the radiative loss of a perfect absorber with that gap, a film's efficiency would be 2.8%.", "A weaker band lies below the main absorption, and the onset at 1 per μm may be either's."]}, "run_times": {"this_property": ["HSE06 single point with band energies (24 atoms, 32 k-points, bands at 1 k-point, spin-polarised): 44 s on 32 vCPUs (Intel Xeon).", "r²SCAN+U single point with independent-particle optics (24 atoms, 120 k-points, 169 bands, k·p interpolation between the k-points, spin-polarised): 85 s on 16 vCPUs (AMD EPYC).", "r²SCAN+U single point with independent-particle optics (24 atoms, 120 k-points, 1 k-point for the optics, 45 empty bands, spin-polarised): 32 s on 16 vCPUs (AMD EPYC).", "Together these used 55 vCPU-minutes."]}}